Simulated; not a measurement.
{"formula": "Ce3W2N6", "space_group": "I4/mmm", "property": "plasma frequency and Fermi velocity", "method": {"name": "r²SCAN", "program": "The DFT code and BoltzTraP2 26.3.1", "known_error": "In our tests on 28 metals, its plasma frequencies missed the measured ones by 13% in the median and were mostly too high, most of all in the magnets Fe and FeSn, at 1.7 and 2.6 times the measured."}, "notes": ["BoltzTraP2 interpolated the bands from 12331 irreducible k-points. The sums over the Fermi surface are at 300 K, without spin–orbit coupling, averaged over magnetic domains. The plasma frequency is Drude's, unscreened. All electrons are taken to have one mean free path λ, which isn't calculated. Correlations that make electrons heavier are left out.", "These are the figures of the magnetic order that is given, and can change much with that order.", "Where Ce's 4f states lie at the Fermi level, their correlation can make the real velocity and plasma frequency far lower.", "The remaining notes are on the crystal's structure and ground state.", "r²SCAN leaves the 4f electron of trivalent Ce at the Fermi level, which can make an insulator a metal. A partly filled 4f shell has several states in r²SCAN, and a calculation can end in one that is up to 0.1 eV per atom above the lowest.", "r²SCAN can give a metal moments that are too large, or that the real one lacks, and can choose the wrong order."], "caution": "The crystal's structure or ground state is in some doubt; see the notes after the results.", "structure": {"cell": {"a": 3.971, "c": 19.449}, "sites": [["Ce", "2a", 0, 0, 0], ["Ce", "4e", 0, 0, 0.1818], ["W", "4e", 0, 0, 0.4025], ["N", "4e", 0, 0, 0.3012], ["N", "8g", 0, 0.5, 0.0873]], "relaxed_in": "r²SCAN", "starting_structure": "a calculated one, made by putting other elements into a structure from the Materials Project or the Crystallography Open Database and relaxing it with the learned potential PET-OMat"}, "values": {"plasma_frequency_eV": 2.21, "rms_fermi_velocity_1e5_m_per_s": 2.59, "resistivity_times_mean_free_path_1e-16_ohm_m2": 32.1, "lowest_plasma_frequency_eV": 1.11, "highest_plasma_frequency_eV": 2.59, "resistivity_times_mean_free_path_along_best_axis_1e-16_ohm_m2": 24.6, "resistivity_times_mean_free_path_along_worst_axis_1e-16_ohm_m2": 83.0}, "ground_state": {"method": "r²SCAN", "program": "dft", "energy_above_hull_meV_per_atom": 0, "magnetic_order": "antiferromagnetic"}, "notes_on_the_results": {"notes": ["The plasma frequency is 2.59 eV in the ab plane and 1.11 along c, with a root mean square of 2.21. On their own k-mesh, these sums have 0.39 states per eV and atom at the Fermi level.", "The resistivity times λ is 24.6 × 10⁻¹⁶ Ω m² in the ab plane and 83.0 along c, with a harmonic mean of 32.1.", "The remaining notes are on the crystal's structure and ground state.", "In its magnetic order, a distortion strains the crystal by up to 0.3% and shifts atoms by up to 0.04 Å, which is averaged out in the structure that is given.", "Spin–orbit coupling takes the ground state's density of states at the Fermi level from 0.45 to 0.54 per eV per atom."]}, "run_times": {"this_property": ["r²SCAN single point with band energies, 48 runs (22 atoms, 400 k-points, spin-polarised): from 2.3 min (bands at 69 k-points) to 11 min (bands at 474 k-points) on 16 vCPUs, summing to 5.2 h.", "BoltzTraP2, band interpolation and Boltzmann transport, 4 runs (22 atoms): from 6 s (26 bands, 69 irreducible k-points) to 20 s (28 bands, 1,574 irreducible k-points) on 4 vCPUs (AMD EPYC), summing to 43 s.", "BoltzTraP2, band interpolation and Boltzmann transport, 2 runs (22 atoms, 28 bands): 83 s (4,730 irreducible k-points) and 8.1 min (12,331 irreducible k-points) on 32 vCPUs.", "Together these used 89 vCPU-hours."]}}